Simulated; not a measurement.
{"formula": "MnRh12Ir3", "space_group": "P4/mmm", "property": "Mössbauer parameters", "of": {"nucleus": "193Ir"}, "method": {"name": "r²SCAN", "program": "dft", "known_error": "These runs use the DFT code's usual PAW data, as the ground state did."}, "notes": ["The hyperfine field rests on the calculated magnetic order, leaves out its orbital and dipolar parts, which can be as large, and isn't given as a value. It has hardly been tested at this nucleus, and may be several times off.", "Spin–orbit coupling is left out, which can move the gradients at and beside Ir. In our tests it moved some heavy elements' by next to nothing, and Bi's in Bi₂Se₃ by over half.", "The gradients are those of the magnetic state, whose order, uneven filling of the orbitals or slight distortion can give a site a gradient or an asymmetry that the structure's symmetry forbids.", "The remaining notes are on the crystal's structure and ground state.", "r²SCAN can give a metal moments that are too large, or that the real one lacks, and can choose the wrong order."], "caution": "Some of these results are doubtful; see the notes after them.", "structure": {"cell": {"a": 3.807, "c": 15.255}, "sites": [["Mn", "1a", 0, 0, 0], ["Rh", "1c", 0.5, 0.5, 0], ["Rh", "1d", 0.5, 0.5, 0.5], ["Rh", "2h", 0.5, 0.5, 0.2504], ["Rh", "4i", 0, 0.5, 0.1263], ["Rh", "4i", 0, 0.5, 0.3748], ["Ir", "1b", 0, 0, 0.5], ["Ir", "2g", 0, 0, 0.25]], "relaxed_in": "r²SCAN", "starting_structure": "a calculated one from the Alexandria database"}, "values": {"sites": {"Ir1": {"isomer_shift_mm_per_s": 0.67, "quadrupole_splitting_mm_per_s": 0.12, "contact_hyperfine_field_T": null}, "Ir2": {"isomer_shift_mm_per_s": 0.72, "quadrupole_splitting_mm_per_s": -0.12, "contact_hyperfine_field_T": null}}, "mean_isomer_shift_mm_per_s": 0.7}, "ground_state": {"method": "r²SCAN", "program": "dft", "energy_above_hull_meV_per_atom": 15, "magnetic_order": "antiferromagnetic"}, "notes_on_the_results": {"notes": ["The parameters are for atoms at rest. Velocities are for the γ ray of 73 keV. The splitting has the sign of eQVzz, for the ground level's tabulated quadrupole moment Q of +751 mb (Stone, IAEA, INDC(NDS)-0833, 2021). A site's number counts its element's sites in the structure's order.", "At Ir1, a coarser mesh of k-points changes the quadrupole splitting by 0.09 mm/s.", "So its gradient, in 10²¹ V/m², isn't given as a value: Vzz = +0.77 along c and η = 0.", "At Ir1 the calculation gives a contact hyperfine field of zero.", "At Ir2, a coarser mesh of k-points changes the quadrupole splitting by 0.06 mm/s.", "So its gradient, in 10²¹ V/m², isn't given as a value: Vzz = −0.75 along c and η = 0.", "At Ir2 the calculation gives a contact hyperfine field of size 2.1 T.", "By Löwdin's projections in the DFT code, Ir1's d orbitals hold 7.85 electrons, and dxy + dx²−y² − (dxz + dyz)/2 − dz² is 0.00, with z along the axis of Vzz; Ir2's d orbitals hold 7.82 electrons, and dxy + dx²−y² − (dxz + dyz)/2 − dz² is 0.00, with z along the axis of Vzz. These counts move charge from anions to cations, so they compare only between sites with like neighbours, and to about 0.03 electron. A positive imbalance makes Vzz more positive, but uneven p orbitals, which aren't counted, often outweigh it.", "The isomer shift is against Ir metal, from the density at the nucleus by a straight line that is fitted to the measured shifts of 7 sites. So few sites make the known error itself unsure, and five of them are complex ions, which we calculated in salts of our own choice."]}, "run_times": {"this_property": ["r²SCAN single point with electric field gradients (32 atoms, 242 k-points, spin-polarised): 4.4 min on 16 vCPUs (Intel Xeon).", "r²SCAN single point with electric field gradients on a coarser k-mesh as a check (32 atoms, 128 k-points, spin-polarised): 83 s on 16 vCPUs (Intel Xeon).", "r²SCAN single point (32 atoms, 648 k-points, spin-polarised): 10 min on 16 vCPUs (Intel Xeon).", "Together these used 4.3 vCPU-hours."]}}